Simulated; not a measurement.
{"formula": "SnBi", "space_group": "P4/nmm", "property": "Bader charges", "method": {"name": "r²SCAN+rVV10, with Bader's analysis of the density", "program": "our DFT code", "known_error": "In our tests on over 100 crystals, our DFT code's and VASP's mean charges of an element differed by 0.01 e in the median, and by about 0.3 e at most, in perchlorates, where our DFT code's match a calculation with all the electrons."}, "notes": ["A Bader charge is not an oxidation state: in a salt it's usually smaller, and in an alloy it also counts how the atoms share the space.", "Our own script averages the atoms' charges, and gives any maximum of the density on a bond between two like atoms of a non-metal or metalloid to those atoms.", "Electrons between the atoms, as in an electride, count as an atom's unless the density has a maximum there.", "The values leave out spin–orbit coupling."], "caution": "The crystal's structure or ground state is in some doubt; see the notes after the results.", "values": {"mean_charges_e": {"Sn": 0.16, "Bi": -0.16}, "mean_basin_volumes_Å3": {"Sn": 28.4, "Bi": 33.6}}, "structure": {"origin_choice": 2, "cell": {"a": 5.242, "c": 4.518}, "sites": [["Sn", "2a", 0.75, 0.25, 0], ["Bi", "2c", 0.25, 0.25, 0.3681]], "relaxed_in": "r²SCAN+rVV10", "starting_structure": "a calculated one from the Alexandria database"}, "ground_state": {"method": "r²SCAN+rVV10", "program": "our DFT code", "energy_above_hull_meV_per_atom": 86, "magnetic_order": "none"}, "notes_on_the_results": {"notes": ["The remaining notes are on the crystal's structure and ground state.", "Another structure of this formula, one built by analogy in space group Fm-3m, lies 18 meV per atom below the crystal."]}, "run_times": {"this_property": ["Our DFT code, r²SCAN+rVV10 single point with Bader charges (4 atoms, 1,620 k-points): 35 s on 4 vCPUs (Intel Xeon)."]}}